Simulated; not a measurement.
{"formula": "Li4CuNi3O8", "space_group": "C2/m", "property": "a calculation that gave no result", "of": {"calculation": "magnetocrystalline anisotropy", "settings": {"functional": "r2SCAN", "self-consistent": false}}, "method": {"name": "magnetocrystalline anisotropy, for the crystal as relaxed in r²SCAN+U (U = 3 eV on Cu and 2.4 eV on Ni)", "program": "dft"}, "notes": ["The remaining notes are on the crystal's structure and ground state.", "In our tests on oxides, the gap in r²SCAN with a U missed measured ones by 0.5 eV on average, and was about as often too wide as too narrow.", "r²SCAN+U can choose the wrong magnetic order, or give one to a crystal that really has none."], "structure": {"cell": {"a": 10.363, "b": 5.507, "c": 5.653, "beta": 122.24}, "sites": [["Li", "2a", 0, 0, 0], ["Li", "2b", 0, 0.5, 0], ["Li", "4f", 0.25, 0.25, 0.5], ["Cu", "2c", 0, 0, 0.5], ["Ni", "2d", 0, 0.5, 0.5], ["Ni", "4e", 0.25, 0.25, 0], ["O", "4i", 0.2544, 0, 0.2356], ["O", "4i", 0.2733, 0, 0.7995], ["O", "8j", 0.0044, 0.2447, 0.7276]], "relaxed_in": "r²SCAN+U (U = 3 eV on Cu and 2.4 eV on Ni)", "starting_structure": "a calculated one from the Materials Project"}, "ground_state": {"method": "r²SCAN+U", "program": "dft", "energy_above_hull_meV_per_atom": 37, "magnetic_order": "ferrimagnetic"}, "notes_on_the_results": {"notes": ["The anisotropy is not settled, since second variation couldn't be solved, and self-consistent runs alone aren't made for an order of so low a symmetry. The finest k-mesh has 125 points, with a smearing of 0.05 eV."]}, "run_times": {"this_calculation": ["r²SCAN single point with force-theorem magnetic anisotropy, stopped by an error (16 atoms, 5×5×5 k-mesh, spin-polarised): 39 s on 16 vCPUs (Intel Xeon).", "r²SCAN single point (16 atoms, 5×5×5 k-mesh, spin-polarised): 87 s on 4 vCPUs (Intel Xeon).", "pymatgen, Ewald sums of magnetic dipoles: 1 s on 4 vCPUs (Intel Xeon).", "Together these used 16 vCPU-minutes."]}}